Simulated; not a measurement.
{"formula": "La2Cu4Zn3Ga", "space_group": "P-4m2", "property": "Bader charges", "method": {"name": "r²SCAN, with Bader's analysis of the density", "program": "our DFT code", "known_error": "In our tests on over 100 crystals, our DFT code's and VASP's mean charges of an element differed by 0.01 e in the median, and by about 0.3 e at most, in perchlorates, where our DFT code's match a calculation with all the electrons."}, "notes": ["Sites are numbered by element in the order of the structure's list, and are given only where an element's atoms differ by 0.05 e or more.", "A Bader charge is not an oxidation state: in a salt it's usually smaller, and in an alloy it also counts how the atoms share the space.", "Our own script averages the atoms' charges, and gives any maximum of the density on a bond between two like atoms of a non-metal or metalloid to those atoms.", "Electrons between the atoms, as in an electride, count as an atom's unless the density has a maximum there."], "values": {"mean_charges_e": {"La": 1.51, "Cu": -0.53, "Zn": -0.21, "Ga": -0.27}, "charges_of_unlike_sites_e": {"Cu1": -0.44, "Cu2": -0.47, "Cu3": -0.61, "Zn1": -0.14, "Zn2": -0.24}, "mean_basin_volumes_Å3": {"La": 22.3, "Cu": 17.1, "Zn": 16.7, "Ga": 18.5}}, "structure": {"cell": {"a": 4.376, "c": 9.489}, "sites": [["La", "2g", 0, 0.5, 0.2448], ["Cu", "1a", 0, 0, 0], ["Cu", "1b", 0.5, 0.5, 0], ["Cu", "2g", 0, 0.5, 0.6258], ["Zn", "1c", 0.5, 0.5, 0.5], ["Zn", "2g", 0, 0.5, 0.8825], ["Ga", "1d", 0, 0, 0.5]], "relaxed_in": "r²SCAN", "starting_structure": "a calculated one from the Alexandria database"}, "ground_state": {"method": "r²SCAN", "program": "our DFT code", "energy_above_hull_meV_per_atom": 53, "magnetic_order": "none"}, "run_times": {"this_property": ["Our DFT code, r²SCAN single point with Bader charges (10 atoms, 486 k-points): 60 s on 4 vCPUs (AMD EPYC)."]}}